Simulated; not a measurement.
{"material": "amorphous SiO₂/largely crystalline HfO₂ with an oxide layer of 75% Dy and 25% Al", "family": "dipole layers between amorphous silica and largely crystalline hafnia", "design": {"dopant": "Dy", "codopant": "Al", "share": 25}, "added_cations_1e14_per_cm2": {"Al": 1.81, "Dy": 5.44}, "method": "Learned potentials made this structure. NEP89 quenched the two films, and PET-MAD relaxed them, and then, with every mass set to 25 u, melted the middle of the stack at 5000 K, held it at 3200 K for 4.5 ps, cooled it to 1400 K in 9 ps and then to 100 K, and relaxed it. r²SCAN in our DFT code at 500 eV (PAW, Γ point, dipole correction) then relaxed it for up to 12 steps, towards 0.12 eV/Å. Atoms tagged 0 stayed where the potentials put them, and those tagged 2 moved as one body. The undoped stacks' and crystalline oxides' values were calculated beforehand in our DFT code, with the same PAW files. A threshold shift is the vacuum step of a blank, which is the same stack with a layer of HfO₂, less this stack's. The learned potential is poor for open 4f shells, so it melted Y in place of Dy, and only the DFT relaxation tells the two apart. There Dy is trivalent, with its 4f electrons held in the core, so their levels are left out of the gap.", "check_against_measurements": "This method missed its check: for six elements, differences between mean shifts were 0.32 V off, where 0.25 was allowed and predicting no change gives 0.44. That supports a large change's direction, and not its size. The other quantities are unchecked. Measured with Al alone, in other stacks: +40 mV for each 10¹⁴/cm² (Suarez-Segovia et al., IEEE Electron Device Letters), and +0.12 V for 0.56 nm of its oxide (Zheng et al., IEEE Transactions on Electron Devices, 2022). Measured with Dy alone, in other stacks: about −0.25 V from a 1 nm cap, of which an unknown share reached the interface (Van Elshocht et al., Journal of Vacuum Science and Technology B 27, 209, 2009).", "limits": "There is no silicon channel, gate metal or fixed charge, and the layer was put at the interface by hand. The potentials have no explicit long-range electrostatics. PET-MAD's energies favour large dipoles more than r²SCAN's do, so it probably exaggerates differences between layers. The slab's free faces can set its gap. The melt's height is fixed by an assumed volume for each oxide, which the added thickness mostly repeats.", "note": "This is one small glass. Its step scatters from glass to glass by 0.6 to 1.2 V, depending on the layer, so only the mean of many is a prediction. A state's shares are as our DFT code divides it among the atoms, and another division would give other shares.", "caution": "Some of these results are doubtful; see the notes after them.", "zero_of_the_shifts": "The blank only adds HfO₂ to HfO₂, which should shift nothing, yet its vacuum step lies 0.26 ± 0.05 V from that of the stack with no layer, for an unknown cause. So the zero of these shifts is unsure by about that much, and those from the blank were mostly more negative than the measured ones.", "threshold_shift_of_all_cells_V": {"mean": -0.287, "standard_error": 0.082, "cells": 128, "mean_from_the_stack_with_no_layer": -0.023}, "r2SCAN": {"vacuum_step_hafnia_less_silica_eV": 1.499, "slab_gap_eV": 1.683, "highest_filled_state_shares": {"Si": 0.0, "O": 0.96, "Hf": 0.04, "Dy": 0.0, "Al": 0.0}, "lowest_empty_state_shares": {"Si": 0.48, "O": 0.52, "Hf": 0.0, "Dy": 0.0, "Al": 0.0}, "threshold_shift_V": -3.294, "largest_force_left_eV_per_angstrom": 0.093, "dopants": {"Al": {"effective_coordination_number": 4.46, "oxygen_bond_angstrom": 1.808, "share_of_its_oxygens_on_Si": 0.0, "share_of_its_oxygens_on_Hf": 0.88}, "Dy": {"effective_coordination_number": 5.23, "oxygen_bond_angstrom": 2.253, "share_of_its_oxygens_on_Si": 0.5, "share_of_its_oxygens_on_Hf": 0.45}}, "Si_O_Si_bridges": 43, "oxygens_on_one_Si": 9, "O_O_bonds": 0}, "structure_from_the_learned_potentials": {"cell_angstrom": [10.5, 10.5, 29.0], "elements": "Si O O Si O O Si O O O O O O O O O O O Si Si O Si O O O O Si Si O O Si O O Si Si O Si O Si Si O O O O Si Si O O O O O O O Si Si O O O Si Si Si O O Si O O O Si O O O Si O O O O Hf O O O O Hf O O O O Hf O O O O O O Hf O Hf O O Hf O O O O Hf Hf Hf Hf Hf O Hf Hf Hf Hf O Hf Hf Hf O Hf O O O O Hf O Hf O O O O O O O O O O Hf O O Hf O Hf O O O O Dy O O Dy Dy O O O Al O Dy Dy O O O O Dy Al", "tags": "00100110100011011001000010011011101100100111100001101101110010010111010111121121111211222212122221221222112121112122112211122111221212221122211211111111111111111111", "positions_angstrom": [[9.808, 4.388, 6.163], [6.827, 3.411, 7.957], [9.692, 6.797, 12.242], [0.954, 9.727, 6.611], [6.502, 7.398, 5.615], [4.727, 6.653, 10.178], [3.043, 4.518, 9.475], [2.878, 5.903, 8.519], [8.555, 7.5, 9.951], [0.759, 0.532, 5.625], [5.803, 4.938, 6.167], [9.678, 7.114, 7.618], [6.285, 7.99, 11.884], [5.027, 10.201, 12.993], [9.866, 4.404, 7.778], [3.139, 8.463, 9.198], [7.27, 10.414, 11.647], [4.779, 7.23, 7.452], [6.358, 0.833, 6.599], [7.744, 1.216, 10.736], [8.28, 4.0, 5.769], [10.03, 7.358, 6.055], [0.396, 3.266, 5.67], [7.738, 0.859, 7.497], [6.366, 4.228, 10.48], [0.888, 8.255, 5.929], [6.811, 3.658, 6.36], [9.952, 7.276, 10.728], [2.631, 9.671, 11.481], [4.859, 0.7, 7.315], [0.371, 4.824, 8.904], [0.983, 8.923, 13.239], [5.937, 2.925, 12.884], [3.263, 0.778, 7.749], [5.921, 3.228, 9.29], [2.777, 4.745, 11.08], [3.914, 7.117, 8.795], [10.159, 9.804, 7.633], [5.892, 9.576, 11.8], [6.037, 6.415, 6.81], [4.265, 3.652, 8.776], [0.266, 4.311, 12.374], [6.39, 1.77, 9.891], [1.576, 3.83, 9.04], [5.132, 6.836, 11.784], [0.844, 1.93, 6.475], [7.196, 6.24, 7.968], [6.655, 10.052, 5.618], [10.175, 5.834, 5.489], [2.342, 2.771, 12.75], [0.145, 5.961, 9.947], [2.39, 1.992, 7.038], [0.34, 8.595, 10.7], [3.492, 9.767, 10.109], [7.415, 8.677, 6.012], [0.442, 0.63, 11.822], [8.293, 2.219, 11.837], [3.17, 0.68, 9.361], [9.21, 0.554, 8.144], [8.287, 7.394, 8.387], [1.974, 4.318, 12.535], [6.299, 2.237, 5.754], [8.869, 8.301, 5.367], [0.99, 9.674, 11.795], [10.222, 1.77, 7.675], [8.084, 4.792, 12.475], [5.059, 9.696, 10.405], [6.614, 4.169, 12.109], [7.6, 8.695, 7.654], [8.881, 0.62, 9.712], [2.43, 9.941, 7.279], [9.538, 5.273, 12.949], [4.07, 1.741, 17.366], [9.713, 5.178, 19.818], [6.35, 5.308, 19.984], [6.241, 8.97, 23.621], [5.632, 3.144, 16.702], [0.875, 10.189, 17.913], [2.743, 8.973, 23.623], [9.236, 0.267, 14.146], [5.818, 9.814, 17.415], [8.36, 4.427, 16.079], [9.724, 0.144, 19.941], [4.487, 6.567, 21.619], [1.29, 2.731, 18.541], [8.818, 3.052, 14.639], [4.486, 2.569, 23.195], [9.739, 6.531, 23.58], [0.989, 9.292, 21.81], [2.739, 3.718, 23.633], [3.472, 9.498, 17.379], [6.237, 1.276, 23.566], [2.836, 10.429, 19.91], [2.74, 10.407, 22.09], [0.982, 1.322, 21.61], [6.241, 10.408, 22.093], [4.485, 1.317, 21.609], [9.312, 7.98, 19.494], [9.741, 10.411, 22.096], [9.741, 8.975, 23.628], [10.191, 4.812, 16.97], [4.49, 9.29, 21.804], [7.99, 1.32, 21.614], [4.491, 7.823, 23.2], [1.081, 0.891, 19.43], [7.97, 9.629, 19.401], [0.987, 2.569, 23.2], [10.402, 8.523, 17.818], [6.234, 3.718, 23.623], [0.893, 4.918, 18.749], [8.03, 6.35, 19.412], [6.87, 8.079, 16.77], [7.992, 7.824, 23.2], [7.526, 3.163, 17.296], [6.238, 5.158, 22.099], [2.738, 5.159, 22.105], [0.931, 6.06, 15.818], [2.638, 7.303, 15.557], [0.99, 7.826, 23.205], [9.737, 1.279, 23.57], [6.372, 4.635, 15.442], [6.718, 7.987, 19.126], [2.183, 4.819, 16.887], [9.739, 5.161, 22.106], [7.993, 6.57, 21.618], [2.453, 2.84, 16.707], [7.423, 8.346, 14.959], [4.687, 4.434, 17.909], [7.99, 4.044, 21.813], [7.994, 9.292, 21.807], [2.613, 5.066, 19.909], [2.74, 6.53, 23.576], [6.18, 10.399, 19.976], [2.735, 1.276, 23.561], [0.989, 4.045, 21.818], [6.243, 6.528, 23.57], [4.458, 5.627, 19.402], [3.988, 7.466, 18.742], [4.485, 4.041, 21.808], [7.988, 2.572, 23.2], [9.737, 3.72, 23.632], [4.547, 9.459, 19.163], [10.433, 7.882, 15.899], [0.985, 6.572, 21.622], [8.518, 9.36, 17.479], [3.964, 3.477, 15.305], [4.099, 1.834, 13.788], [5.069, 7.232, 16.236], [7.876, 6.312, 17.356], [3.087, 8.892, 13.892], [9.354, 8.662, 14.196], [3.484, 0.142, 15.027], [5.62, 5.453, 12.529], [4.003, 7.232, 12.856], [3.553, 7.788, 17.006], [9.735, 5.659, 14.503], [0.091, 1.949, 13.578], [7.469, 1.459, 13.962], [5.789, 1.399, 15.446], [1.092, 6.839, 17.949], [2.209, 5.279, 13.814], [1.351, 2.157, 15.327], [4.426, 5.632, 14.744], [4.557, 0.256, 16.456]]}, "structure_after_r2SCAN": {"cell_angstrom": [10.5, 10.5, 29.0], "elements": "Si O O Si O O Si O O O O O O O O O O O Si Si O Si O O O O Si Si O O Si O O Si Si O Si O Si Si O O O O Si Si O O O O O O O Si Si O O O Si Si Si O O Si O O O Si O O O Si O O O O Hf O O O O Hf O O O O Hf O O O O O O Hf O Hf O O Hf O O O O Hf Hf Hf Hf Hf O Hf Hf Hf Hf O Hf Hf Hf O Hf O O O O Hf O Hf O O O O O O O O O O Hf O O Hf O Hf O O O O Dy O O Dy Dy O O O Al O Dy Dy O O O O Dy Al", "tags": "00100110100011011001000010011011101100100111100001101101110010010111010111121121111211222212122221221222112121112122112211122111221212221122211211111111111111111111", "positions_angstrom": [[9.808, 4.388, 6.163], [6.827, 3.411, 7.957], [9.752, 6.825, 12.162], [0.954, 9.727, 6.611], [6.502, 7.398, 5.615], [4.753, 6.652, 10.131], [3.046, 4.528, 9.449], [2.878, 5.903, 8.519], [8.582, 7.534, 9.935], [0.759, 0.532, 5.625], [5.803, 4.938, 6.167], [9.678, 7.114, 7.618], [6.314, 7.974, 11.79], [4.983, 10.126, 12.899], [9.866, 4.404, 7.778], [3.165, 8.482, 9.156], [7.253, 10.465, 11.653], [4.779, 7.23, 7.452], [6.358, 0.833, 6.599], [7.753, 1.215, 10.698], [8.28, 4.0, 5.769], [10.03, 7.358, 6.055], [0.396, 3.266, 5.67], [7.738, 0.859, 7.497], [6.372, 4.298, 10.392], [0.888, 8.255, 5.929], [6.811, 3.658, 6.36], [10.011, 7.296, 10.658], [2.707, 9.673, 11.427], [4.859, 0.7, 7.315], [0.36, 4.761, 8.933], [1.01, 8.979, 13.104], [6.015, 2.9, 12.672], [3.263, 0.778, 7.749], [5.913, 3.243, 9.282], [2.8, 4.825, 11.024], [3.914, 7.117, 8.795], [10.159, 9.804, 7.633], [5.915, 9.553, 11.749], [6.037, 6.415, 6.81], [4.265, 3.652, 8.776], [0.268, 4.336, 12.172], [6.388, 1.79, 9.878], [1.59, 3.801, 9.031], [5.13, 6.853, 11.739], [0.844, 1.93, 6.475], [7.196, 6.24, 7.968], [6.655, 10.052, 5.618], [10.175, 5.834, 5.489], [2.347, 2.78, 12.527], [0.159, 5.968, 9.881], [2.39, 1.992, 7.038], [0.439, 8.577, 10.561], [3.562, 9.767, 10.071], [7.415, 8.677, 6.012], [0.507, 0.632, 11.541], [8.441, 2.224, 11.694], [3.206, 0.69, 9.35], [9.21, 0.554, 8.144], [8.287, 7.394, 8.387], [1.959, 4.323, 12.414], [6.299, 2.237, 5.754], [8.869, 8.301, 5.367], [1.055, 9.684, 11.653], [10.222, 1.77, 7.675], [8.099, 4.85, 12.27], [5.138, 9.701, 10.308], [6.615, 4.234, 12.019], [7.6, 8.695, 7.654], [8.84, 0.521, 9.685], [2.43, 9.941, 7.279], [9.547, 5.274, 12.805], [4.165, 1.731, 17.157], [9.801, 5.079, 19.47], [6.466, 5.198, 19.588], [6.361, 8.846, 23.227], [5.689, 3.122, 16.459], [1.039, 10.146, 17.52], [2.863, 8.849, 23.229], [9.292, 0.293, 13.934], [5.937, 9.805, 17.074], [8.418, 4.426, 15.856], [9.864, 0.004, 19.527], [4.608, 6.444, 21.225], [1.371, 2.669, 18.217], [8.9, 3.104, 14.346], [4.606, 2.446, 22.801], [9.859, 6.408, 23.186], [1.11, 9.168, 21.416], [2.86, 3.594, 23.238], [3.595, 9.459, 17.033], [6.357, 1.153, 23.172], [2.931, 10.364, 19.536], [2.86, 10.283, 21.696], [1.102, 1.198, 21.216], [6.362, 10.284, 21.699], [4.606, 1.193, 21.215], [9.401, 7.886, 19.152], [9.861, 10.288, 21.702], [9.861, 8.851, 23.234], [10.258, 4.77, 16.734], [4.611, 9.166, 21.41], [8.11, 1.197, 21.22], [4.611, 7.7, 22.806], [1.186, 0.827, 19.068], [8.082, 9.552, 19.05], [1.107, 2.446, 22.806], [10.541, 8.482, 17.556], [6.354, 3.595, 23.229], [1.019, 4.839, 18.472], [8.141, 6.255, 19.064], [6.933, 8.047, 16.473], [8.113, 7.7, 22.806], [7.587, 3.105, 17.02], [6.358, 5.034, 21.705], [2.858, 5.035, 21.711], [0.986, 5.99, 15.58], [2.709, 7.245, 15.363], [1.11, 7.702, 22.811], [9.858, 1.155, 23.176], [6.438, 4.551, 15.139], [6.814, 7.906, 18.758], [2.249, 4.712, 16.582], [9.86, 5.038, 21.712], [8.113, 6.446, 21.224], [2.481, 2.737, 16.389], [7.419, 8.304, 14.63], [4.786, 4.627, 17.42], [8.11, 3.92, 21.419], [8.114, 9.169, 21.413], [2.781, 4.956, 19.532], [2.86, 6.407, 23.182], [6.305, 10.335, 19.601], [2.856, 1.153, 23.167], [1.109, 3.921, 21.424], [6.363, 6.404, 23.176], [4.584, 5.637, 19.073], [4.04, 7.482, 18.525], [4.605, 3.917, 21.414], [8.108, 2.448, 22.806], [9.857, 3.597, 23.238], [4.647, 9.459, 18.852], [10.542, 7.836, 15.651], [1.106, 6.449, 21.228], [8.647, 9.269, 17.121], [4.0, 3.393, 15.024], [4.146, 1.825, 13.508], [5.122, 7.21, 16.027], [7.951, 6.251, 16.991], [3.085, 8.92, 13.855], [9.4, 8.699, 14.07], [3.436, 0.301, 14.839], [5.603, 5.464, 12.472], [3.97, 7.258, 12.746], [3.601, 7.736, 16.807], [9.734, 5.645, 14.342], [0.093, 1.955, 13.293], [7.547, 1.517, 13.837], [5.823, 1.381, 15.183], [1.23, 6.782, 17.671], [2.158, 5.261, 13.701], [1.287, 2.177, 15.045], [4.426, 5.577, 14.68], [4.642, 0.271, 16.189]]}, "notes_on_the_results": {"known_limit": "Where our DFT code holds a lanthanide's 4f shell in the core, it uses pslibrary's PAW files with an added f projector. That projector was set by agreement with VASP, so a repeat in VASP isn't wholly independent. "}, "run_times": ["melt and quench of 2 cells with the learned potential PET-MAD, 64 runs (164 atoms): 2,226 to 5,604 s each on 4 vCPUs (AMD EPYC, Intel Xeon).", "r²SCAN relaxation in our DFT code, 128 runs (164 atoms): 126 to 999 s each on 16 vCPUs (AMD EPYC, Intel Xeon).", "HSE06 single point in our DFT code, 4 runs (164 atoms): 630 to 1,630 s each on 16 vCPUs (AMD EPYC, Intel Xeon)."]}